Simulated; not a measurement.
{"formula": "RbCaIrH6", "space_group": "F-43m", "property": "effective masses", "method": {"name": "r²SCAN without spin–orbit coupling or phonons, as the bare bands' conductivity masses, averaged over each edge's carriers at 300 K", "program": "The DFT code and BoltzTraP2 26.3.1"}, "notes": ["The distance to the next band is the least at one k-point, among the states within 0.1 eV of the edge.", "Spin–orbit coupling on its heavy atoms can change the masses markedly.", "Values are capped at 50 mₑ. A heavier mass is only rough, and the interpolation's noise can make it far too light.", "The remaining notes are on the crystal's structure and ground state.", "The gap in r²SCAN is typically 20 to 30% too narrow, by our tests.", "With spin–orbit coupling a gap in r²SCAN is usually too narrow, so it needn't be nearer the real one than the gap without."], "caution": "Some of these results are doubtful; see the notes after them.", "values": {"electron_mass_mₑ": 0.7, "electron_density_of_states_mass_mₑ": 1.4, "effective_density_of_conduction_states_at_300_K_per_cm3": 4.4e+19, "conduction_bottom_at": "X", "distance_to_the_next_conduction_band_eV": 1.46, "hole_mass_mₑ": "over 50", "hole_density_of_states_mass_mₑ": "over 50", "valence_top_at": "W", "distance_to_the_next_valence_band_eV": 0.0}, "structure": {"cell": {"a": 7.733}, "sites": [["Rb", "4a", 0, 0, 0], ["Ca", "4b", 0.5, 0.5, 0.5], ["Ir", "4c", 0.25, 0.25, 0.25], ["H", "24g", 0.0334, 0.25, 0.25]], "relaxed_in": "r²SCAN", "starting_structure": "a calculated one, made by putting other elements into a structure from the Materials Project or the Crystallography Open Database and relaxing it with the learned potential PET-OMat"}, "ground_state": {"method": "r²SCAN", "program": "dft", "energy_above_hull_meV_per_atom": 70, "magnetic_order": "none"}, "notes_on_the_results": {"notes": ["Holes, whose edge lies at W: 88 mₑ in all directions. Their density-of-states mass, with all bands and valleys, is 55 mₑ. At the edge's own wavevector, the next band lies 0.03 eV lower. Among the states within 0.1 eV of the edge, that vertical distance falls to zero.", "The remaining notes are on the crystal's structure and ground state.", "The crystal lies 70 meV per atom above another structure of this formula, one from our own calculations in space group P2_1/m."], "on_the_method": {"known_error": "We have no test on bands as narrow as its holes', whose masses depend strongly on the functional, and whose real carriers often hop as small polarons."}}, "run_times": {"this_property": ["r²SCAN single point with band energies, 3 runs (9 atoms, 5×5×5 k-mesh): from 6 s (bands at 22 k-points) to 10 s (bands at 83 k-points) on 4 vCPUs (Intel Xeon), summing to 25 s.", "r²SCAN single point with band energies, 2 runs (9 atoms, 5×5×5 k-mesh, bands at 320 k-points): 8 s each on 16 vCPUs (Intel Xeon).", "BoltzTraP2, band interpolation and Boltzmann transport (9 atoms, 4 bands, 141 irreducible k-points): 5 s on 4 vCPUs (AMD EPYC).", "Together these used 6.3 vCPU-minutes."]}}